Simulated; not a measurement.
{"formula": "KAsO3", "space_group": "Pbcn", "property": "refractive index and optical absorption", "method": {"name": "r²SCAN by independent particles, moved to HSE06's gap, without excitons, local fields, phonons or spin–orbit coupling", "program": "dft", "known_error": "In our tests on 54 crystals with direct gaps over 1.2 eV, it missed the refractive index measured below the gap by 3% on average, while Abbe numbers were about a quarter too high, and absorption near the edge was often only half the measured."}, "notes": ["The remaining notes are on the crystal's structure and ground state.", "The gap in r²SCAN is typically 20 to 30% too narrow, by our tests."], "structure": {"cell": {"a": 11.373, "b": 11.504, "c": 4.904}, "sites": [["K", "4c", 0, 0.1098, 0.25], ["K", "4c", 0, 0.6896, 0.25], ["As", "8d", 0.2304, 0.4114, 0.2192], ["O", "8d", 0.1263, 0.1002, 0.7475], ["O", "8d", 0.1393, 0.3058, 0.2891], ["O", "8d", 0.1865, 0.4582, 0.8895]], "relaxed_in": "r²SCAN", "starting_structure": "a measured one from the Crystallography Open Database"}, "values": {"refractive_index_at_long_wavelengths": 1.64, "electronic_permittivity": 2.7, "refractive_index_at_589_nm": 1.66, "refractive_index_at_589_nm_by_polarisation": {"along a": 1.7, "along b": 1.67, "along c": 1.63}, "birefringence_at_long_wavelengths": 0.067, "birefringence_at_589_nm": 0.069, "abbe_number": 49, "onset_of_direct_absorption_at_1_per_μm_eV": 5.68, "onset_above_band_gap_eV": 0.36, "onset_of_direct_absorption_at_10_per_μm_eV": 6.29, "direct_absorption_at_589_nm_per_μm": 0, "efficiency_of_an_ideal_solar_cell_0.5_μm_thick_by_direct_absorption_percent": 0.0}, "ground_state": {"method": "r²SCAN", "program": "dft", "energy_above_hull_meV_per_atom": 0, "magnetic_order": "none"}, "notes_on_the_results": {"notes": ["Every transition is moved up by 1.20 eV, which makes the least direct gap 5.32 eV, as in HSE06. That is also its band gap.", "The transition across r²SCAN's least direct gap, at Γ, is weak: its Kane energy 2|p|²/m is 0.03 eV, as a mean over polarisations (0.00 along a, 0.00 along b and 0.08 along c). That is summed over the 3 transitions within about 0.03 eV of the lowest. The first transition at that point whose mean Kane energy is 1 eV or more lies 0.67 eV higher.", "Direct absorption that is under 1 per μm, but can still matter in a thick piece, begins at the least direct gap of 5.32 eV.", "Some polarisation reaches 1 per μm at 5.49 eV, and at 5.73 eV all of them do, a spread of 0.24 eV. By axis, it is first reached at 5.49 eV along a, 5.67 eV along b and 5.73 eV along c.", "Up to 12 eV, the mean ε₂, smoothed by 0.1 eV, has peaks of 1.9 at 7.7 eV, 3.0 at 9.4 eV and 2.7 at 10.6 eV.", "The onsets share the error of HSE06's gap. In our tests on crystals other than halides to which it gave 4 to 6 eV, HSE06 missed 14 measured band gaps by 0.4 eV on average, nearly always too narrow, and 28 edges of absorption by as much, either way."]}, "run_times": {"this_property": ["HSE06 single point with band energies (40 atoms, 8 k-points, bands at 4 k-points): 62 s on 16 vCPUs (Intel Xeon).", "r²SCAN single point with independent-particle optics (40 atoms, 24 k-points, 12-point k-mesh for the optics, 299 bands, k·p interpolation between the k-points): 5.0 min on 4 vCPUs (Intel Xeon).", "r²SCAN single point with independent-particle optics (40 atoms, 24 k-points, 1 k-point for the optics, 73 empty bands): 91 s on 4 vCPUs (Intel Xeon).", "Together these used 42 vCPU-minutes."]}}